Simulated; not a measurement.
{"formula": "Mg2CoCr3S8", "space_group": "R-3m", "property": "effective masses", "method": {"name": "r²SCAN without spin–orbit coupling or phonons, as the bare bands' conductivity masses, averaged over each edge's carriers at 300 K", "program": "The DFT code and BoltzTraP2 26.3.1", "known_error": "We have no test on magnets or on bands as narrow as its holes', whose masses depend strongly on the functional, and whose real carriers often hop as small polarons."}, "notes": ["A carrier's mass is the harmonic mean over directions.", "The distance to the next band is the least at one k-point, among the states within 0.1 eV of the edge.", "The moments are held in their order, which a real crystal may have lost at 300 K. Another order, even of nearly the same energy, can halve or double a heavy mass.", "The remaining notes are on the crystal's structure and ground state.", "r²SCAN can choose the wrong magnetic order, or give one to a crystal that really has none."], "caution": "Some of these results are doubtful; see the notes after them.", "values": {"electron_mass_mₑ": 0.72, "electron_masses_by_direction_mₑ": {"in the ab plane": 0.82, "along c": 0.58}, "electron_density_of_states_mass_mₑ": 1.5, "effective_density_of_conduction_states_at_300_K_per_cm3": 4.4e+19, "distance_to_the_next_conduction_band_of_its_spin_eV": 0.42, "hole_mass_mₑ": 5.0, "hole_masses_by_direction_mₑ": {"in the ab plane": 5.1, "along c": 4.9}, "hole_density_of_states_mass_mₑ": 9.9, "effective_density_of_valence_states_at_300_K_per_cm3": 7.8e+20, "distance_to_the_next_valence_band_of_its_spin_eV": 0.0}, "structure": {"cell": {"a": 7.137, "c": 17.413}, "sites": [["Mg", "6c", 0, 0, 0.3748], ["Co", "3a", 0, 0, 0], ["Cr", "9d", 0.5, 0, 0.5], ["S", "6c", 0, 0, 0.2374], ["S", "18h", 0.146, 0.854, 0.0841]], "relaxed_in": "r²SCAN", "starting_structure": "a calculated one from the Materials Project"}, "ground_state": {"method": "r²SCAN", "program": "dft", "energy_above_hull_meV_per_atom": 37, "magnetic_order": "antiferromagnetic"}, "notes_on_the_results": {"notes": ["The gap of these bands, 1.13 eV, is well under HSE06's, 1.98, but HSE06 can overstate the gaps of such compounds, so either may be the nearer.", "The magnetic cell is twice as large as the crystal's primitive cell. That folds the bands, so the next band can be the same one, brought from another wavevector.", "The remaining notes are on the crystal's structure and ground state.", "Without a U, the gap in r²SCAN of a compound with moments on an open d shell can be several times too narrow."]}, "run_times": {"this_property": ["r²SCAN single point with band energies, 7 runs (28 atoms, 98 k-points, spin-polarised): from 15 s (bands at 1 k-point) to 3.0 min (bands at 320 k-points) on 16 vCPUs (AMD EPYC), summing to 9.5 min.", "BoltzTraP2, band interpolation and Boltzmann transport (28 atoms, 18 bands, 358 irreducible k-points): 14 s on 4 vCPUs (AMD EPYC).", "Together these used 2.5 vCPU-hours."]}}